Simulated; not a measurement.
{"formula": "C8H10K2N2Zn", "space_group": "C2/c", "property": "band gap under pressure", "method": {"name": "r²SCAN+rVV10, from cells of slightly less and more volume with the shape and atoms relaxed, at 0 K", "program": "dft", "known_error": "In our tests of r²SCAN on nine mostly stiff crystals without moments, the gap's dE/d ln V was on average 1.0 eV from the measured one and its dE/dP 7 meV per GPa, though a soft crystal's error per GPa can be many times that."}, "notes": ["The remaining notes are on the crystal's structure and ground state.", "The gap in r²SCAN+rVV10 is typically 20 to 30% too narrow, by our tests."], "caution": "The crystal's structure or ground state is in some doubt; see the notes after the results.", "values": {"gap_slope_with_pressure_meV_per_GPa": -159, "gap_slope_with_log_volume_eV": 1.65, "least_direct_gap_slope_with_log_volume_eV": 1.69, "hydrostatic_bulk_modulus_GPa": 10.4}, "structure": {"cell": {"a": 14.693, "b": 12.473, "c": 7.048, "beta": 111.52}, "sites": [["K", "4c", 0.25, 0.25, 0], ["K", "4e", 0, 0.1121, 0.25], ["Zn", "4e", 0, 0.8196, 0.25], ["C", "8f", 0.0752, 0.2656, 0.6118], ["C", "8f", 0.0994, 0.0889, 0.96], ["C", "8f", 0.1259, 0.3039, 0.5241], ["C", "8f", 0.1607, 0.0329, 0.0853], ["N", "8f", 0.119, 0.4199, 0.0441], ["H", "8f", 0.059, 0.3873, 0.0616], ["H", "8f", 0.1028, 0.4174, 0.8907], ["H", "8f", 0.1189, 0.499, 0.0789], ["H", "8f", 0.1692, 0.3364, 0.4446], ["H", "8f", 0.2126, 0.0172, 0.6964]], "relaxed_in": "r²SCAN+rVV10", "starting_structure": "a measured one from the Crystallography Open Database"}, "ground_state": {"method": "r²SCAN+rVV10", "program": "dft", "energy_above_hull_meV_per_atom": 384, "band_gap_eV": 5.11, "magnetic_order": "none"}, "notes_on_the_results": {"notes": ["With 2% less and more volume (steps of 0.02 in ln V), and the shape and atoms relaxed, the pressure changes by +0.22 and −0.19 GPa, which is a bulk modulus of 10.4 GPa. Each 1% of volume changes a by 0.51%, b by 0.34% and c by 0.27%, and the angles too.", "The r²SCAN+rVV10 gap changes by −34 meV when squeezed and by +33 meV when stretched, so dE/d ln V is 1.65 eV and dE/dP is −158.6 meV per GPa.", "The least direct gap changes by −34 meV when squeezed and by +33 meV when stretched, so its dE/d ln V is 1.69 eV and its dE/dP is −161.7 meV per GPa.", "The remaining notes are on the crystal's structure and ground state.", "Its volume ends 7% smaller than in the measured structure from which it began."]}, "run_times": {"this_property": ["r²SCAN+rVV10 relaxation in a fixed cell, 9 runs (46 atoms, 75 k-points): from 21 s (2 steps) to 38 s (6 steps) on 16 vCPUs (AMD EPYC), summing to 4.5 min.", "r²SCAN+rVV10 single point with band energies, 3 runs (46 atoms, 18 k-points, bands at 27 k-points): 10 to 19 s each on 16 vCPUs (AMD EPYC), summing to 43 s.", "Together these used 84 vCPU-minutes."]}}